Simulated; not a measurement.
{"formula": "CsLiCdF4", "space_group": "P2_1/m", "property": "relaxed structure and formation energy", "method": {"name": "r²SCAN", "program": "dft", "known_error": "On oxides and halides in our tests, it missed measured formation enthalpies by 0.07 eV per atom and volumes by 1% on average. Its competing phases and elements may have used any of our builds. Put on one zero, their energies agreed within 0.13 meV per atom in nine of ten, but about one magnetic run in fifty ended in another state."}, "notes": ["A learned potential took the relaxation's first steps, and DFT finished it. No distortion of lower symmetry was looked for, except any that an order of spins or orbitals brings, so the crystal may be unstable against one.", "The hull is built from a list of measured and predicted phases of these elements, in the same method. Most of those were relaxed by a learned potential and then loosely by DFT, which in a few left the potential's cell as it was.", "A label such as F1 counts that element's sites, in the structure's order.", "The formation energy is relative to bcc Cs, bcc Li, hcp Cd and F₂ molecules.", "Our list of phases has no other structure of this formula, so none was compared.", "The gap of a halide in r²SCAN is typically 25 to 35% too narrow, by our tests."], "values": {"formation_energy_eV_per_atom": -2.778, "energy_above_hull_meV_per_atom": 77, "cohesive_energy_eV_per_atom": 3.76, "band_gap_eV": 5.23, "gap_is_direct": true, "least_direct_gap_eV": 5.23, "density_g_per_cm3": 4.75, "volume_Å3_per_atom": 16.39, "magnetic_order": "none", "dimensions_of_bonding": 3, "is_polar": false, "nearest_neighbours_Å": {"Li–F": 1.79, "Cd–F": 2.18, "Cs–F": 2.77}, "neighbours": {"Cs": "9 F at 2.77 to 3.55 Å and 1 Li at 3.22 Å [2 more F at 4.05 Å]", "Li": "4 F (1 at 1.79, 1 at 1.83 and 2 at 1.86 Å) [LiF₄, with angles of 95, 103, 106 and 123°]", "Cd": "6 F at 2.18 to 2.29 Å [CdF₆ trigonal prism]", "F1": "1 Li at 1.79 Å, 1 Cd at 2.18 Å and 1 Cs at 2.77 Å", "F2": "1 Li at 1.83 Å, 1 Cd at 2.28 Å and 4 Cs (2 at 3.02, 1 at 3.28 and 1 at 3.55 Å)", "F3": "1 Li at 1.86 Å, 2 Cd at 2.27 and 2.29 Å and 2 Cs at 3.11 and 3.28 Å"}, "shortest_distances_of_other_pairs_Å": {"Li–Cd": 2.86, "Cd–Cd": 3.57, "Cs–Cs": 3.88}, "lowest_mixture_of_other_formulas": [{"formula": "CsCdF3", "space_group": "Pm-3m", "share_of_atoms": 0.714, "formation_energy_eV_per_atom": -2.729, "structure_is_from": "the Materials Project"}, {"formula": "LiF", "space_group": "Fm-3m", "share_of_atoms": 0.286, "formation_energy_eV_per_atom": -3.171, "structure_is_from": "the Materials Project"}], "energy_above_that_mixture_meV_per_atom": 77}, "structure": {"cell": {"a": 5.433, "b": 5.698, "c": 7.469, "beta": 97.23}, "sites": [["Cs", "2e", 0.2296, 0.25, 0.082], ["Li", "2e", 0.3442, 0.25, 0.6698], ["Cd", "2e", 0.8158, 0.25, 0.5382], ["F", "2e", 0.4196, 0.25, 0.4436], ["F", "2e", 0.6499, 0.25, 0.8037], ["F", "4f", 0.1158, 0.0094, 0.6818]], "relaxed_in": "r²SCAN", "before_relaxation": {"source": "a calculated one from the Alexandria database", "space_group": "P2_1/m", "cell": {"a": 5.597, "b": 5.871, "c": 7.526, "beta": 97.06}, "sites": [["Cs", "2e", 0.2276, 0.25, 0.0847], ["Li", "2e", 0.3453, 0.25, 0.6661], ["Cd", "2e", 0.8176, 0.25, 0.5388], ["F", "2e", 0.4317, 0.25, 0.4391], ["F", "2e", 0.6476, 0.25, 0.8048], ["F", "4f", 0.1147, 0.0124, 0.6806]]}}, "notes_on_the_results": {"notes": ["Through its 4 F, Li shares edges with 2 Cd, and corners with 2 Cd. Through its 6 F, Cd shares edges with 2 Li and 2 Cd, and corners with 2 Li. That count leaves out Cs.", "No moments survive from a start with parallel spins.", "The band gap is direct, at Γ. The valence bands are as high at a point near k = (0, 0.22, 0), to within 0.01 eV. Here k is in the reciprocal axes of the conventional cell."]}, "run_times": {"relaxation_and_ground_state": ["The learned potential PET-MAD, first guess at the structure, which DFT may not use (14 atoms): 10 s on 4 vCPUs (Intel Xeon).", "r²SCAN single point, 2 runs (14 atoms): 17 s (36 k-points, spin-polarised) and 26 s (168 k-points) on 4 vCPUs (Intel Xeon).", "r²SCAN relaxation (14 atoms, 36 k-points, 5 steps): 18 s on 4 vCPUs (Intel Xeon).", "r²SCAN single point with band energies (14 atoms, 36 k-points, bands at 97 k-points): 11 s on 16 vCPUs (Intel Xeon).", "r²SCAN single point with band energies (14 atoms, 36 k-points, bands at 14 k-points): 12 s on 4 vCPUs (Intel Xeon).", "Together these used 8.5 vCPU-minutes."]}}